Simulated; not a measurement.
{"formula": "C16H14FeN2O4S", "space_group": "P-1", "property": "electric field gradients and quadrupole couplings", "method": {"name": "r²SCAN+rVV10", "program": "dft", "known_error": "In our tests on 74 crystals, 83 quadrupole couplings of various elements lay typically 10% from the measured ones, and within 25% four times in five, though small ones can be far off."}, "notes": ["The gradients are for atoms at rest. Vzz is the tensor's principal value of largest size. A coupling is the size of eQVzz/h, for the isotope's tabulated quadrupole moment Q (Stone, IAEA, INDC(NDS)-0833, 2021). A site's number counts its element's sites in the structure's order.", "Our tests had no ²H, and no ¹⁴N in a molecule. Where water or a CH₃, NH₃ or NH₄ group turns, a measured coupling is an average, and can be far smaller.", "The remaining notes are on the crystal's structure and ground state.", "In a crystal of molecules, the gap in r²SCAN+rVV10 was typically 35 to 45% narrower than by G₀W₀ in our tests."], "caution": "Some of these results are doubtful; see the notes after them.", "structure": {"cell": {"a": 7.627, "b": 8.416, "c": 12.461, "alpha": 89.09, "beta": 78.57, "gamma": 80.16}, "sites": [["N", "2i", 0.1969, 0.1992, 0.0997], ["N", "2i", 0.2112, 0.5042, 0.6594], ["H", "2i", -0.0183, 0.4532, 0.3011], ["H", "2i", 0.0321, 0.5528, 0.1409], ["H", "2i", 0.0357, 0.3122, 0.585], ["H", "2i", 0.1213, 0.8572, 0.0295], ["H", "2i", 0.1667, 0.3563, 0.4571], ["H", "2i", 0.2563, 0.5547, 0.1557], ["H", "2i", 0.2258, 0.1716, 0.5216], ["H", "2i", 0.273, 0.6306, 0.3835], ["H", "2i", 0.3119, 0.499, 0.9356], ["H", "2i", 0.3173, 0.8379, 0.085], ["H", "2i", 0.3354, -0.003, 0.8604], ["H", "2i", 0.3903, 0.2698, 0.7993], ["H", "2i", 0.4227, 0.3865, 0.2703], ["H", "2i", 0.461, 0.7812, 0.4743], ["Fe", "2i", 0.0852, 0.1618, 0.2501], ["C", "2i", 0.0475, 0.8664, 0.6217], ["C", "2i", 0.0806, 0.9509, 0.1969], ["C", "2i", 0.1555, 0.4757, 0.1568], ["C", "2i", 0.1726, 0.2995, 0.5363], ["C", "2i", 0.1924, 0.9213, 0.0786], ["C", "2i", 0.2214, 0.3482, 0.0686], ["C", "2i", 0.237, 0.0746, 0.0279], ["C", "2i", 0.2945, 0.3776, 0.9604], ["C", "2i", 0.2877, 0.0819, 0.2924], ["C", "2i", 0.3076, 0.0969, 0.9184], ["C", "2i", 0.2915, 0.3768, 0.5933], ["C", "2i", 0.3097, 0.5875, 0.7089], ["C", "2i", 0.3365, 0.2503, 0.8848], ["C", "2i", 0.4189, 0.5923, 0.3717], ["C", "2i", 0.4775, 0.3234, 0.5775], ["C", "2i", 0.4984, 0.5425, 0.6931], ["O", "2i", 0.009, 0.8429, 0.2412], ["O", "2i", 0.1187, 0.4044, 0.261], ["O", "2i", 0.1395, 0.885, 0.5393], ["O", "2i", 0.4164, 0.0255, 0.3234], ["S", "2i", 0.1991, 0.749, 0.7968]], "relaxed_in": "r²SCAN+rVV10", "starting_structure": "a measured one from the Crystallography Open Database"}, "values": {"sites": {"N1": {"Vzz_1e21_V_per_m2": -5.09, "asymmetry": 0.07, "Vzz_axis": "at 61° to its shortest bond (to C)", "isotope": "14N", "quadrupole_coupling_size_MHz": 2.52, "highest_NQR_line_MHz": 1.93}, "N2": {"Vzz_1e21_V_per_m2": -6.38, "asymmetry": 0.26, "Vzz_axis": "towards a neighbouring H", "isotope": "14N", "quadrupole_coupling_size_MHz": 3.16, "highest_NQR_line_MHz": 2.57}, "H1": {"Vzz_1e21_V_per_m2": 0.91, "asymmetry": 0.25, "isotope": "2H", "quadrupole_coupling_size_MHz": 0.063, "highest_NQR_line_MHz": 0.051}, "H2": {"Vzz_1e21_V_per_m2": 2.59, "asymmetry": 0.1, "isotope": "2H", "quadrupole_coupling_size_MHz": 0.179, "highest_NQR_line_MHz": 0.139}, "H3": {"Vzz_1e21_V_per_m2": 2.86, "asymmetry": 0.05, "isotope": "2H", "quadrupole_coupling_size_MHz": 0.197, "highest_NQR_line_MHz": 0.151}, "H4": {"Vzz_1e21_V_per_m2": 2.71, "asymmetry": 0.04, "isotope": "2H", "quadrupole_coupling_size_MHz": 0.187, "highest_NQR_line_MHz": 0.142}, "H5": {"Vzz_1e21_V_per_m2": 2.72, "asymmetry": 0.03, "isotope": "2H", "quadrupole_coupling_size_MHz": 0.188, "highest_NQR_line_MHz": 0.142}, "H6": {"Vzz_1e21_V_per_m2": 2.65, "asymmetry": 0.08, "isotope": "2H", "quadrupole_coupling_size_MHz": 0.183, "highest_NQR_line_MHz": 0.141}, "H7": {"Vzz_1e21_V_per_m2": 2.82, "asymmetry": 0.04, "isotope": "2H", "quadrupole_coupling_size_MHz": 0.195, "highest_NQR_line_MHz": 0.148}, "H8": {"Vzz_1e21_V_per_m2": 2.86, "asymmetry": 0.03, "isotope": "2H", "quadrupole_coupling_size_MHz": 0.197, "highest_NQR_line_MHz": 0.15}, "H9": {"Vzz_1e21_V_per_m2": 2.81, "asymmetry": 0.07, "isotope": "2H", "quadrupole_coupling_size_MHz": 0.194, "highest_NQR_line_MHz": 0.149}, "H10": {"Vzz_1e21_V_per_m2": 2.69, "asymmetry": 0.03, "isotope": "2H", "quadrupole_coupling_size_MHz": 0.186, "highest_NQR_line_MHz": 0.141}, "H11": {"Vzz_1e21_V_per_m2": 2.77, "asymmetry": 0.06, "isotope": "2H", "quadrupole_coupling_size_MHz": 0.191, "highest_NQR_line_MHz": 0.146}, "H12": {"Vzz_1e21_V_per_m2": 2.81, "asymmetry": 0.04, "isotope": "2H", "quadrupole_coupling_size_MHz": 0.195, "highest_NQR_line_MHz": 0.148}, "H13": {"Vzz_1e21_V_per_m2": 2.9, "asymmetry": 0.05, "isotope": "2H", "quadrupole_coupling_size_MHz": 0.2, "highest_NQR_line_MHz": 0.153}, "H14": {"Vzz_1e21_V_per_m2": 2.9, "asymmetry": 0.07, "isotope": "2H", "quadrupole_coupling_size_MHz": 0.201, "highest_NQR_line_MHz": 0.154}, "Fe": {"Vzz_1e21_V_per_m2": 3.19, "asymmetry": 0.91}, "C1": {"Vzz_1e21_V_per_m2": -6.71, "asymmetry": 0.14}, "C2": {"Vzz_1e21_V_per_m2": 5.11, "asymmetry": 0.39}, "C3": {"Vzz_1e21_V_per_m2": 3.46, "asymmetry": 0.28}, "C4": {"Vzz_1e21_V_per_m2": 0.87, "asymmetry": 0.46}, "C5": {"Vzz_1e21_V_per_m2": 0.64, "asymmetry": 0.53}, "C6": {"Vzz_1e21_V_per_m2": 2.75, "asymmetry": 0.95}, "C7": {"Vzz_1e21_V_per_m2": 2.67, "asymmetry": 0.99}, "C8": {"Vzz_1e21_V_per_m2": 2.59, "asymmetry": 0.13}, "C9": {"Vzz_1e21_V_per_m2": -6.59, "asymmetry": 0.07}, "C10": {"Vzz_1e21_V_per_m2": 2.85, "asymmetry": 0.21}, "C11": {"Vzz_1e21_V_per_m2": 3.24, "asymmetry": 0.76}, "C12": {"Vzz_1e21_V_per_m2": 2.2, "asymmetry": 0.95}, "C13": {"Vzz_1e21_V_per_m2": 3.93, "asymmetry": 0.04}, "C14": {"Vzz_1e21_V_per_m2": 3.82, "asymmetry": 0.1}, "C15": {"Vzz_1e21_V_per_m2": 2.37, "asymmetry": 0.05}, "C16": {"Vzz_1e21_V_per_m2": 2.27, "asymmetry": 0.24}, "O1": {"Vzz_1e21_V_per_m2": -14.0, "asymmetry": 0.27, "isotope": "17O", "quadrupole_coupling_size_MHz": 8.69, "highest_NQR_line_MHz": 2.57}, "O2": {"Vzz_1e21_V_per_m2": 15.2, "asymmetry": 0.59, "isotope": "17O", "quadrupole_coupling_size_MHz": 9.39, "highest_NQR_line_MHz": 2.66}, "O3": {"Vzz_1e21_V_per_m2": -0.56, "asymmetry": 0.84, "isotope": "17O", "quadrupole_coupling_size_MHz": 0.345, "highest_NQR_line_MHz": 0.094}, "O4": {"Vzz_1e21_V_per_m2": -1.06, "asymmetry": 0.54, "isotope": "17O", "quadrupole_coupling_size_MHz": 0.655, "highest_NQR_line_MHz": 0.187}, "S": {"Vzz_1e21_V_per_m2": 18.2, "asymmetry": 0.79, "isotope": "33S", "quadrupole_coupling_size_MHz": 30.5, "highest_NQR_line_MHz": 16.8}}}, "ground_state": {"method": "r²SCAN+rVV10", "program": "dft", "energy_above_hull_meV_per_atom": 234, "magnetic_order": "none"}, "notes_on_the_results": {"notes": ["By Löwdin's projections, N1's p orbital along the axis of Vzz holds 1.48 electrons, and the two across it 1.22 each on average; N2's p orbital along the axis of Vzz holds 1.50 electrons, and the two across it 1.22 each on average. These counts move charge from anions to cations, so they compare only between sites with like neighbours, and to about 0.03 electron. In our tests such counts followed large changes of a gradient, but not always those of about 10%.", "Where the asymmetry is near 1, Vzz's sign and axis say little.", "The remaining notes are on the crystal's structure and ground state.", "Its volume ends 7% smaller than in the measured structure from which it began. The calculation leaves out thermal and zero-point expansion."]}, "run_times": {"this_property": ["r²SCAN+rVV10 single point with electric field gradients (76 atoms, 60 k-points): 23 s on 16 vCPUs (AMD EPYC).", "r²SCAN+rVV10 single point (76 atoms, 60 k-points): 76 s on 16 vCPUs (Intel Xeon).", "Together these used 26 vCPU-minutes."]}}